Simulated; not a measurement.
{"formula": "RbKNa2O2", "space_group": "P-3m1", "property": "relaxed structure and formation energy", "method": {"name": "r²SCAN", "program": "dft", "known_error": "On oxides and halides in our tests, it missed measured formation enthalpies by 0.07 eV per atom and volumes by 1% on average. Its competing phases and elements may have used any of our builds. Put on one zero, their energies agreed within 0.13 meV per atom in nine of ten, but about one magnetic run in fifty ended in another state."}, "notes": ["A learned potential took the relaxation's first steps, and DFT finished it. No distortion of lower symmetry was looked for, except any that an order of spins or orbitals brings, so the crystal may be unstable against one.", "The hull is built from a list of measured and predicted phases of these elements, in the same method. Most of those were relaxed by a learned potential and then loosely by DFT, which in a few left the potential's cell as it was.", "The formation energy is relative to bcc Rb, bcc K, bcc Na and O₂ molecules.", "Our list of phases has no other structure of this formula, so none was compared.", "The gap in r²SCAN is typically 20 to 30% too narrow, by our tests."], "structure": {"cell": {"a": 3.954, "c": 7.868}, "sites": [["Rb", "1a", 0, 0, 0], ["K", "1b", 0, 0, 0.5], ["Na", "2d", "1/3", "2/3", 0.2711], ["O", "2d", "1/3", "2/3", 0.7335]], "relaxed_in": "r²SCAN", "before_relaxation": {"source": "a calculated one from the Alexandria database", "space_group": "P-3m1", "cell": {"a": 4.008, "c": 8.169}, "sites": [["Rb", "1a", 0, 0, 0], ["K", "1b", 0, 0, 0.5], ["Na", "2d", "1/3", "2/3", 0.2676], ["O", "2d", "1/3", "2/3", 0.7358]]}}, "values": {"formation_energy_eV_per_atom": -1.175, "energy_above_hull_meV_per_atom": 63, "cohesive_energy_eV_per_atom": 2.75, "band_gap_eV": 2.49, "gap_is_direct": true, "least_direct_gap_eV": 2.49, "density_g_per_cm3": 3.16, "volume_Å3_per_atom": 17.76, "magnetic_order": "none", "dimensions_of_bonding": 3, "is_polar": false, "nearest_neighbours_Å": {"Na–O": 2.28, "K–Na": 2.91, "Rb–O": 3.1}, "neighbours": {"Rb": "6 O at 3.10 Å [RbO₆ octahedron, angles 79 to 101°]", "K": "6 Na at 2.91 Å and 6 O at 2.93 Å [KO₆ octahedron, angles 85 to 95°]", "Na": "3 O at 2.28 Å and 3 K at 2.91 Å [NaO₃ trigonal plane]", "O": "3 Na at 2.28 Å, 3 K at 2.93 Å and 3 Rb at 3.10 Å"}, "shortest_distances_of_other_pairs_Å": {"Rb–Na": 3.12, "Rb–K": 3.93, "Rb–Rb": 3.95, "K–K": 3.95, "Na–Na": 3.95}, "lowest_mixture_of_other_formulas": [{"formula": "RbNaO", "space_group": "P4/nmm", "share_of_atoms": 0.5, "formation_energy_eV_per_atom": -1.214, "structure_is_from": "the Materials Project"}, {"formula": "K2O", "space_group": "Fm-3m", "share_of_atoms": 0.25, "formation_energy_eV_per_atom": -1.167, "structure_is_from": "the Materials Project"}, {"formula": "Na2O", "space_group": "Fm-3m", "share_of_atoms": 0.25, "formation_energy_eV_per_atom": -1.356, "structure_is_from": "the Materials Project"}], "energy_above_that_mixture_meV_per_atom": 63}, "notes_on_the_results": {"notes": ["Through its 3 O, Na shares corners with 6 Na (Na–O–Na 120°). That count leaves out Rb and K.", "No moments survive from a start with parallel spins.", "The band gap is direct, at Γ."]}, "run_times": {"relaxation_and_ground_state": ["The learned potential PET-MAD, first guess at the structure, which DFT may not use (6 atoms): 12 s on 4 vCPUs (AMD EPYC).", "r²SCAN single point, 2 runs (6 atoms): 8 s (108 k-points, spin-polarised) and 11 s (450 k-points) on 4 vCPUs (Intel Xeon).", "r²SCAN relaxation (6 atoms, 108 k-points, 5 steps): 9 s on 4 vCPUs (Intel Xeon).", "r²SCAN single point with band energies, 2 runs (6 atoms, 108 k-points): 5 s (bands at 3 k-points) and 8 s (bands at 69 k-points) on 4 vCPUs (Intel Xeon).", "Together these used 3.5 vCPU-minutes."]}}